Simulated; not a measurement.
{"formula": "LaAg3", "space_group": "Cmcm", "property": "plasma frequency and Fermi velocity", "method": {"name": "r²SCAN", "program": "The DFT code and BoltzTraP2 26.3.1", "known_error": "In our tests on 28 metals, its plasma frequencies missed the measured ones by 13% in the median and were mostly too high, most of all in the magnets Fe and FeSn, at 1.7 and 2.6 times the measured."}, "notes": ["BoltzTraP2 interpolated the bands from 505 irreducible k-points. The sums over the Fermi surface are at 300 K, without spin–orbit coupling. The plasma frequency is Drude's, unscreened. All electrons are taken to have one mean free path λ, which isn't calculated. Correlations that make electrons heavier are left out."], "structure": {"cell": {"a": 4.608, "b": 10.595, "c": 7.4}, "sites": [["La", "4c", 0, 0.0844, 0.25], ["Ag", "4c", 0, 0.7917, 0.25], ["Ag", "8f", 0, 0.3726, 0.0574]], "relaxed_in": "r²SCAN", "starting_structure": "a calculated one from the Open Quantum Materials Database"}, "values": {"plasma_frequency_eV": 4.01, "rms_fermi_velocity_1e5_m_per_s": 5.41, "resistivity_times_mean_free_path_1e-16_ohm_m2": 17.5, "lowest_plasma_frequency_eV": 2.7, "highest_plasma_frequency_eV": 4.55, "resistivity_times_mean_free_path_along_best_axis_1e-16_ohm_m2": 13.9, "resistivity_times_mean_free_path_along_worst_axis_1e-16_ohm_m2": 35.2}, "ground_state": {"method": "r²SCAN", "program": "dft", "energy_above_hull_meV_per_atom": 7, "magnetic_order": "none"}, "notes_on_the_results": {"notes": ["The plasma frequency is 4.55 eV along c, 4.52 along a and 2.70 along b, with a root mean square of 4.01. On their own k-mesh, these sums have 0.48 states per eV and atom at the Fermi level.", "The resistivity times λ is 13.9 × 10⁻¹⁶ Ω m² along c, 14.0 along a and 35.2 along b, with a harmonic mean of 17.5."]}, "run_times": {"this_property": ["r²SCAN single point with band energies (8 atoms, 240 k-points, bands at 90 k-points): 28 s on 4 vCPUs (AMD EPYC).", "r²SCAN single point with band energies, 4 runs (8 atoms, 240 k-points): from 11 s (bands at 228 k-points) to 21 s (bands at 320 k-points) on 16 vCPUs (AMD EPYC), summing to 65 s.", "BoltzTraP2, band interpolation and Boltzmann transport, 3 runs (8 atoms, 5 bands): from 4 s (90 irreducible k-points) to 5 s (505 irreducible k-points) on 4 vCPUs (Intel Xeon), summing to 13 s.", "Together these used 20 vCPU-minutes."]}}